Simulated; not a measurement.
{"formula": "Sc6CoZn3", "space_group": "P2_1/m", "property": "relaxed structure and formation energy", "method": {"name": "r²SCAN", "program": "dft", "known_error": "On magnetic metals in our tests, it missed measured formation enthalpies by 0.08 eV per atom and volumes by 2% on average. Its competing phases and elements may have used any of our builds. Put on one zero, their energies agreed within 0.13 meV per atom in nine of ten, but about one magnetic run in fifty ended in another state."}, "notes": ["A learned potential took the relaxation's first steps, and DFT finished it. No distortion of lower symmetry was looked for, except any that an order of spins or orbitals brings, so the crystal may be unstable against one.", "The hull is built from a list of measured and predicted phases of these elements, in the same method. Most of those were relaxed by a learned potential and then loosely by DFT, which in a few left the potential's cell as it was.", "In our tests the cohesive energies of 22 transition metals missed by 0.4 eV per atom on average, and a compound carries its elements' errors in proportion.", "The states at the Fermi level are averaged over about 0.1 eV.", "A label such as Sc1 counts that element's sites, in the structure's order.", "The formation energy is relative to hcp Sc (ferromagnetic in r²SCAN, unlike the real metal; the moments lower that metal by about 40 meV per Sc atom), ferromagnetic fcc Co (lower in r²SCAN than its usual form) and hcp Zn.", "Our list of phases has no other structure of this formula, so none was compared.", "r²SCAN puts the magnetic metals Cr, Fe and Co too low in energy beside many of their compounds, so one that has been made can seem unstable, most of all where that element is among its competing phases. In our tests, the formation energies of CoSb, Co₂P, Zr₂Co, HfCo₂, FeGe, FeSi and Cr₃Si lay about 0.1 to 0.2 eV per atom above measured ones, but those of Pt's alloys with Cr or Fe (CrPt₃, FePt, FePt₃ and Fe₃Pt) lay about as far below.", "r²SCAN can give a metal moments that are too large, or that the real one lacks, and can choose the wrong order."], "caution": "Some of these results are doubtful; see the notes after them.", "structure": {"cell": {"a": 8.176, "b": 4.728, "c": 10.466, "beta": 109.76}, "sites": [["Sc", "2e", 0.0236, 0.25, 0.4114], ["Sc", "2e", 0.268, 0.25, 0.0024], ["Sc", "2e", 0.3732, 0.25, 0.346], ["Sc", "2e", 0.3844, 0.25, 0.6417], ["Sc", "2e", 0.6503, 0.25, 0.1711], ["Sc", "2e", 0.8276, 0.25, 0.8353], ["Co", "2e", 0.5419, 0.25, 0.904], ["Zn", "2e", 0.0905, 0.25, 0.7209], ["Zn", "2e", 0.7327, 0.25, 0.5303], ["Zn", "2e", 0.9786, 0.25, 0.1312]], "relaxed_in": "r²SCAN", "before_relaxation": {"source": "a calculated one from the Alexandria database", "space_group": "P2_1/m", "cell": {"a": 8.219, "b": 4.744, "c": 10.38, "beta": 109.14}, "sites": [["Sc", "2e", 0.0291, 0.25, 0.4115], ["Sc", "2e", 0.2671, 0.25, 0.0016], ["Sc", "2e", 0.3773, 0.25, 0.3488], ["Sc", "2e", 0.3836, 0.25, 0.6465], ["Sc", "2e", 0.6515, 0.25, 0.1696], ["Sc", "2e", 0.8211, 0.25, 0.835], ["Co", "2e", 0.5402, 0.25, 0.9068], ["Zn", "2e", 0.0851, 0.25, 0.7195], ["Zn", "2e", 0.7321, 0.25, 0.5276], ["Zn", "2e", 0.9853, 0.25, 0.1298]]}}, "values": {"formation_energy_eV_per_atom": -0.274, "energy_above_hull_meV_per_atom": 53, "cohesive_energy_eV_per_atom": 3.61, "band_gap_eV": 0.0, "states_at_fermi_level_per_eV_per_atom": 0.62, "unenhanced_sommerfeld_coefficient_mJ_per_K2_per_mol_of_atoms": 1.45, "density_g_per_cm3": 4.58, "volume_Å3_per_atom": 19.04, "magnetic_order": "ferromagnetic", "kind_of_order_is_decided_in_this_method": false, "net_moment_μB_per_formula_unit": 0.67, "dimensions_of_bonding": 3, "is_polar": false, "nearest_neighbours_Å": {"Sc–Co": 2.61, "Sc–Zn": 2.74}, "neighbours": {"Sc1": "7 Zn at 2.74 to 3.10 Å and 5 Sc at 3.11 to 3.23 Å [anticuboctahedron]", "Sc2": "3 Co (1 at 2.76 and 2 at 2.82 Å), 4 Zn (1 at 2.81, 1 at 3.09 and 2 at 3.11 Å) and 7 Sc at 3.03 to 3.43 Å", "Sc3": "4 Zn (1 at 2.92, 2 at 2.96 and 1 at 3.25 Å) and 8 Sc at 3.06 to 3.40 Å", "Sc4": "1 Co at 2.61 Å, 4 Zn (1 at 2.79, 2 at 2.93 and 1 at 3.42 Å) and 7 Sc at 3.06 to 3.50 Å", "Sc5": "3 Co (1 at 2.63 and 2 at 2.80 Å), 4 Zn (1 at 2.85, 2 at 3.12 and 1 at 3.59 Å) and 7 Sc at 3.03 to 3.36 Å", "Sc6": "1 Co at 2.67 Å, 5 Zn at 2.79 to 3.02 Å and 6 Sc at 3.13 to 3.50 Å", "Co": "8 Sc at 2.61 to 2.82 Å [cube]", "Zn1": "8 Sc at 2.74 to 3.12 Å and 3 Zn (1 at 2.93 and 2 at 2.98 Å)", "Zn2": "11 Sc (9 at 2.92 to 3.03 and 2 at 3.42 to 3.59 Å) and 1 Zn at 2.93 Å [anticuboctahedron]", "Zn3": "9 Sc at 2.80 to 3.25 Å and 2 Zn at 2.98 Å"}, "shortest_distances_of_other_pairs_Å": {"Co–Co": 3.32, "Co–Zn": 3.54}, "lowest_mixture_of_other_formulas": [{"formula": "Sc2Zn", "space_group": "Pnma", "share_of_atoms": 0.6, "formation_energy_eV_per_atom": -0.295, "structure_is_from": "OQMD"}, {"formula": "Sc2CoZn", "space_group": "P4/mmm", "share_of_atoms": 0.4, "formation_energy_eV_per_atom": -0.376, "structure_is_from": "Alexandria"}], "energy_above_that_mixture_meV_per_atom": 53}, "notes_on_the_results": {"notes": ["The magnetic order is undecided, since the lowest states are too close to rank with confidence."]}, "run_times": {"relaxation_and_ground_state": ["The learned potential PET-OMat, first guess at the structure, which DFT may not use (20 atoms): 10 s on 4 vCPUs (AMD EPYC).", "r²SCAN single point (20 atoms, 32 k-points, spin-polarised): 85 s on 4 vCPUs (Intel Xeon).", "r²SCAN single point, 16 runs: from 7 s (20 atoms, 120 k-points, light settings) to 6.5 min (80 atoms, 36 k-points, spin-polarised, light settings) on 16 vCPUs, summing to 28 min.", "r²SCAN relaxation (20 atoms, 96 k-points, spin-polarised, 7 steps): 3.1 min on 16 vCPUs (Intel Xeon).", "r²SCAN single point with band energies (20 atoms, 240 k-points, bands at 198 k-points, spin-polarised): 3.1 min on 16 vCPUs (Intel Xeon).", "Together these used 9.2 vCPU-hours."]}}